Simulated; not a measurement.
{"formula": "CsLaP4O12", "space_group": "P2_1", "property": "relaxed structure and formation energy", "method": {"name": "r²SCAN", "program": "dft", "known_error": "On oxides and halides in our tests, it missed measured formation enthalpies by 0.07 eV per atom and volumes by 1% on average. Its competing phases and elements may have used any of our builds. Put on one zero, their energies agreed within 0.13 meV per atom in nine of ten, but about one magnetic run in fifty ended in another state."}, "notes": ["A learned potential took the relaxation's first steps, and DFT finished it. No distortion of lower symmetry was looked for, except any that an order of spins or orbitals brings, so the crystal may be unstable against one.", "The hull is built from a list of measured and predicted phases of these elements, in the same method. Most of those were relaxed by a learned potential and then loosely by DFT, which in a few left the potential's cell as it was.", "A label such as P1 counts that element's sites, in the structure's order.", "The formation energy is relative to bcc Cs, double hcp La, black P (measured enthalpies usually start from red P or else from white P, which lies higher) and O₂ molecules.", "Our list of phases has no other structure of this formula, so none was compared.", "The gap in r²SCAN is typically 20 to 30% too narrow, by our tests."], "structure": {"cell": {"a": 7.262, "b": 9.34, "c": 8.883, "beta": 99.41}, "sites": [["Cs", "2a", 0.173, 0.0025, 0.1777], ["La", "2a", 0.2968, 0.837, 0.6973], ["P", "2a", 0.1479, 0.4621, 0.5441], ["P", "2a", 0.1956, 0.41, 0.2278], ["P", "2a", 0.4158, 0.6111, 0.072], ["P", "2a", 0.4392, 0.2299, 0.6267], ["O", "2a", 0.0038, 0.8674, 0.8161], ["O", "2a", 0.0355, 0.8883, 0.4897], ["O", "2a", 0.1591, 0.5979, 0.6316], ["O", "2a", 0.2281, 0.4917, 0.3893], ["O", "2a", 0.2291, 0.5382, 0.1157], ["O", "2a", 0.2926, 0.3546, 0.6406], ["O", "2a", 0.3445, 0.2999, 0.2312], ["O", "2a", 0.3458, 0.0893, 0.5931], ["O", "2a", 0.3557, 0.6826, 0.924], ["O", "2a", 0.424, 0.783, 0.4676], ["O", "2a", 0.427, 0.0068, 0.9102], ["O", "2a", 0.4559, 0.7346, 0.1984]], "relaxed_in": "r²SCAN", "before_relaxation": {"source": "a measured one from the Crystallography Open Database", "space_group": "P2_1", "cell": {"a": 7.218, "b": 9.254, "c": 8.864, "beta": 99.38}, "sites": [["Cs", "2a", 0.174, 0, 0.1749], ["La", "2a", 0.2978, 0.8346, 0.6973], ["P", "2a", 0.1474, 0.459, 0.544], ["P", "2a", 0.1946, 0.411, 0.2282], ["P", "2a", 0.4168, 0.6121, 0.0731], ["P", "2a", 0.4393, 0.2267, 0.6251], ["O", "2a", 0.005, 0.8675, 0.8175], ["O", "2a", 0.0374, 0.8892, 0.489], ["O", "2a", 0.1624, 0.5924, 0.6349], ["O", "2a", 0.2231, 0.4913, 0.3886], ["O", "2a", 0.2305, 0.54, 0.117], ["O", "2a", 0.2875, 0.3465, 0.6333], ["O", "2a", 0.3433, 0.3007, 0.2329], ["O", "2a", 0.3521, 0.0841, 0.5941], ["O", "2a", 0.3567, 0.6851, 0.9257], ["O", "2a", 0.423, 0.7828, 0.4651], ["O", "2a", 0.4263, 0.0062, 0.9106], ["O", "2a", 0.4607, 0.7361, 0.1993]]}}, "values": {"formation_energy_eV_per_atom": -2.669, "energy_above_hull_meV_per_atom": 0, "cohesive_energy_eV_per_atom": 5.57, "band_gap_eV": 6.07, "gap_is_direct": true, "least_direct_gap_eV": 6.07, "density_g_per_cm3": 3.28, "volume_Å3_per_atom": 16.51, "magnetic_order": "none", "dimensions_of_bonding": 3, "is_polar": true, "nearest_neighbours_Å": {"P–O": 1.48, "La–O": 2.43, "Cs–O": 3.05}, "neighbours": {"Cs": "10 O at 3.05 to 3.79 Å [3 more O at 4.05 to 4.15 Å]", "La": "8 O at 2.43 to 2.60 Å", "P1, P2, P3 and P4": "4 O at 1.48 to 1.62 Å", "O1": "1 P at 1.49 Å, 1 La at 2.54 Å and 2 Cs at 3.48 and 3.65 Å", "O2, O3, O7 and O11": "1 P at 1.48 to 1.49 Å, 1 La at 2.47 to 2.60 Å and 1 Cs at 3.05 to 3.29 Å", "O4 and O6": "2 P at 1.60 to 1.61 Å (132 to 144° apart)", "O5 and O12": "2 P at 1.60 to 1.62 Å (131 to 133° apart) and 1 Cs at 3.22 to 3.60 Å", "O8 and O10": "1 P at 1.49 Å, 1 La at 2.43 to 2.58 Å and 1 Cs at 3.55 to 3.79 Å", "O9": "1 P at 1.48 Å and 1 La at 2.46 Å"}, "shortest_distances_of_other_pairs_Å": {"Cs–P": 3.68}, "lowest_mixture_of_other_formulas": [{"formula": "LaP3O9", "space_group": "C222_1", "share_of_atoms": 0.722, "formation_energy_eV_per_atom": -2.729, "structure_is_from": "the Materials Project"}, {"formula": "CsPO3", "space_group": "P2_1/c", "share_of_atoms": 0.278, "formation_energy_eV_per_atom": -2.452, "structure_is_from": "the Materials Project"}], "energy_above_that_mixture_meV_per_atom": -17}, "measured": ["Measured at an unlisted temperature: a = 7.218 Å, b = 9.254 Å, c = 8.864 Å and β = 99.38° (Sun et al., Acta Crystallographica E, 2004; COD 2203259). The relaxed volume is 1.8% larger. In the measured cell, the relaxed fractional coordinates put every atom within 0.10 Å of its measured place.", "Measured: volume 16.23 Å³/atom (293 K, diffraction)."], "notes_on_the_results": {"notes": ["Through its 8 O, La shares corners with 8 P. Through its 4 O, each P shares corners with 2 La and 2 P (P–O–P 131 to 144°). That count leaves out Cs.", "The relaxed crystal is itself among the listed phases, one from the Materials Project, and the Materials Project or the COD lists a sample in its space group.", "No moments survive from a start with parallel spins.", "The band gap is direct, at a point near k = (0.16, 0.22, 0.4). The conduction bands are as low at the zone-boundary point k = (0, 0, 0.5), to within 0.01 eV. Here k is in the reciprocal axes of the conventional cell."]}, "run_times": {"relaxation_and_ground_state": ["The learned potential PET-MAD, first guess at the structure, which DFT may not use (36 atoms): 20 s on 4 vCPUs (AMD EPYC).", "r²SCAN single point, 2 runs (36 atoms): 18 s (16 k-points, spin-polarised) and 22 s (60 k-points) on 16 vCPUs (AMD EPYC).", "r²SCAN relaxation (36 atoms, 16 k-points, 9 steps): 30 s on 16 vCPUs (AMD EPYC).", "r²SCAN single point with band energies, 2 runs (36 atoms, 16 k-points): 46 s (bands at 70 k-points) and 47 s (bands at 61 k-points) on 16 vCPUs (AMD EPYC).", "Together these used 45 vCPU-minutes."]}}